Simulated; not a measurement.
{"formula": "GaP3O9", "space_group": "P2_1/c", "property": "phonon spectrum", "method": {"name": "harmonic phonons by finite displacements in r²SCAN", "program": "The DFT code for the forces and phonopy 4.13 for the interpolation, with our own scripts for the force constants and sums", "known_error": "In our tests of r²SCAN on insulators without moments, the highest optical frequency at Γ, without any longitudinal shift, was typically 1.3% from the measured one (91 crystals) and the entropy at 298 K 1.2% (62), with nine in ten within about 6 and 4%, but one soft polar mode was 30% too low."}, "notes": ["The force constants are from frozen waves at 8 distinct wavevectors, on a superlattice that is at least 12 Å across.", "The LO–TO splitting is from Born charges and ε∞ found by perturbation theory with r²SCAN.", "The optical frequencies at Γ are without the shift of the longitudinal modes.", "The sums over the modes are given whether or not the crystal survives to each temperature, and leave out anharmonicity and thermal expansion.", "An instability between the calculated wavevectors could be missed, as could a weak one to a uniform strain.", "The Debye temperature is that of a Debye spectrum with the same mean frequency, and can lie far from the usual one, which rests on the sound waves.", "The dispersion's lines are in the reciprocal axes of the conventional cell, and run from Γ up to the wave that doubles the primitive cell. A point with * is interpolated, which is least sure for the lowest branches, and can make a real mode imaginary. At ζ = 0 the longitudinal modes have their shift for that direction. Only the lowest and the highest modes are listed, and … stands for the rest.", "Wavevectors q are in the reciprocal axes of the conventional cell.", "The remaining notes are on the crystal's structure and ground state.", "The gap in r²SCAN is typically 20 to 30% too narrow, by our tests."], "values": {"has_imaginary_modes": false, "highest_frequency_cm-1": 1361, "optical_frequencies_at_gamma_cm-1": [57, 65, 75, 75, 84, 88, 94, 100, 101, 104, 108, 109, 129, 139, 143, 155, 161, 162, 162, 172, 182, 195, 196, 197, 200, 204, 211, 211, 217, 219, 222, 222, 222, 246, 251, 253, 253, 258, 274, 278, 278, 280, 280, 286, 287, 290, 295, 297, 305, 307, 312, 313, 315, 316, 324, 326, 328, 330, 330, 331, 334, 342, 346, 359, 361, 369, 375, 377, 383, 401, 408, 410, 422, 441, 446, 465, 468, 468, 472, 475, 484, 486, 490, 494, 499, 517, 531, 536, 537, 543, 545, 547, 549, 552, 556, 556, 556, 566, 572, 599, 602, 620, 622, 635, 636, 698, 704, 719, 722, 723, 724, 752, 754, 770, 772, 794, 796, 903, 904, 958, 969, 990, 1031, 1034, 1039, 1075, 1076, 1087, 1088, 1090, 1097, 1107, 1109, 1124, 1124, 1151, 1152, 1169, 1182, 1209, 1213, 1217, 1229, 1253, 1260, 1261, 1261, 1263, 1263, 1276, 1311, 1330, 1338], "highest_longitudinal_frequency_at_gamma_cm-1": 1347, "frequencies_at_zone_boundary_cm-1": {"q = (1/2, 0, 0)": [32, 50, 55, 63, 69, 72, 79, 93, 102, 102, 113, 119, 120, 131, 135, 146, 147, 149, 158, 166, 174, 175, 179, 185, 192, 198, 200, 206, 206, 211, 213, 219, 220, 221, 224, 231, 232, 239, 240, 249, 252, 258, 262, 272, 273, 280, 281, 281, 294, 295, 300, 308, 310, 317, 319, 322, 323, 324, 325, 327, 331, 335, 335, 337, 340, 346, 360, 369, 370, 377, 378, 390, 395, 403, 405, 409, 431, 434, 454, 454, 454, 457, 470, 492, 495, 506, 507, 507, 518, 521, 527, 536, 536, 539, 542, 543, 556, 563, 569, 572, 575, 586, 601, 602, 618, 623, 636, 636, 707, 707, 711, 711, 729, 733, 756, 757, 771, 773, 800, 808, 903, 903, 971, 993, 993, 1007, 1050, 1063, 1072, 1073, 1087, 1087, 1097, 1100, 1114, 1114, 1126, 1132, 1158, 1158, 1173, 1178, 1194, 1200, 1215, 1215, 1219, 1226, 1244, 1263, 1263, 1273, 1322, 1346, 1352, 1359], "q = (0, 1/2, 0)": [36, 36, 45, 45, 61, 61, 80, 80, 89, 89, 97, 97, 106, 106, 120, 120, 141, 141, 151, 151, 158, 158, 183, 183, 194, 194, 208, 208, 210, 210, 214, 214, 217, 217, 227, 227, 250, 250, 253, 253, 264, 264, 278, 278, 281, 281, 286, 286, 297, 297, 303, 303, 306, 306, 315, 315, 321, 321, 328, 328, 329, 329, 336, 336, 342, 342, 361, 361, 375, 375, 378, 378, 407, 407, 415, 415, 443, 443, 466, 466, 472, 472, 478, 478, 490, 490, 499, 499, 533, 533, 537, 537, 546, 546, 549, 549, 554, 554, 563, 563, 571, 571, 601, 601, 620, 620, 636, 636, 701, 701, 721, 721, 724, 724, 753, 753, 771, 771, 797, 797, 904, 904, 971, 971, 1034, 1034, 1036, 1036, 1076, 1076, 1090, 1090, 1094, 1094, 1108, 1108, 1124, 1124, 1151, 1151, 1175, 1175, 1213, 1213, 1220, 1220, 1260, 1260, 1263, 1263, 1269, 1269, 1309, 1309, 1338, 1338], "q = (1/2, 0, 1/2)": [37, 37, 52, 52, 72, 72, 95, 95, 104, 104, 122, 122, 135, 135, 150, 150, 159, 159, 169, 169, 181, 181, 187, 187, 191, 191, 200, 200, 212, 212, 217, 217, 224, 224, 229, 229, 232, 232, 238, 238, 241, 241, 262, 262, 270, 270, 277, 277, 292, 292, 296, 296, 307, 307, 320, 320, 324, 324, 330, 330, 336, 336, 344, 344, 348, 348, 350, 350, 369, 369, 389, 389, 398, 398, 412, 412, 445, 445, 456, 456, 461, 461, 481, 481, 494, 494, 502, 502, 529, 529, 533, 533, 538, 538, 549, 549, 558, 558, 561, 561, 579, 579, 602, 602, 617, 617, 634, 634, 708, 708, 717, 717, 726, 726, 757, 757, 768, 768, 809, 809, 904, 904, 974, 974, 991, 991, 1049, 1049, 1080, 1080, 1090, 1090, 1094, 1094, 1118, 1118, 1130, 1130, 1159, 1159, 1175, 1175, 1196, 1196, 1217, 1217, 1225, 1225, 1249, 1249, 1258, 1258, 1341, 1341, 1359, 1359], "q = (0, 0, 1/2)": [39, 39, 69, 69, 72, 72, 83, 83, 100, 100, 111, 111, 116, 116, 126, 126, 141, 141, 164, 164, 167, 167, 181, 181, 185, 185, 196, 196, 201, 201, 213, 213, 220, 220, 233, 233, 238, 238, 248, 248, 257, 257, 269, 269, 277, 277, 279, 279, 290, 290, 305, 305, 308, 308, 311, 311, 317, 317, 319, 319, 334, 334, 339, 339, 347, 347, 368, 368, 379, 379, 396, 396, 399, 399, 408, 408, 440, 440, 464, 464, 465, 465, 492, 492, 501, 501, 516, 516, 525, 525, 530, 530, 543, 543, 544, 544, 563, 563, 565, 565, 572, 572, 600, 600, 617, 617, 633, 633, 704, 704, 716, 716, 728, 728, 754, 754, 768, 768, 795, 795, 903, 903, 974, 974, 1020, 1020, 1050, 1050, 1069, 1069, 1086, 1086, 1101, 1101, 1114, 1114, 1122, 1122, 1161, 1161, 1184, 1184, 1209, 1209, 1225, 1225, 1252, 1252, 1261, 1261, 1263, 1263, 1317, 1317, 1328, 1328], "q = (1/2, 1/2, 0)": [42, 42, 53, 53, 74, 74, 77, 77, 101, 101, 122, 122, 131, 131, 141, 141, 150, 150, 162, 162, 182, 182, 184, 184, 187, 187, 196, 196, 208, 208, 219, 219, 220, 220, 228, 228, 235, 235, 245, 245, 259, 259, 261, 261, 276, 276, 284, 284, 295, 295, 301, 301, 318, 318, 319, 319, 325, 325, 325, 325, 333, 333, 336, 336, 341, 341, 364, 364, 372, 372, 384, 384, 400, 400, 407, 407, 433, 433, 452, 452, 457, 457, 478, 478, 501, 501, 510, 510, 519, 519, 532, 532, 536, 536, 543, 543, 558, 558, 573, 573, 579, 579, 602, 602, 620, 620, 636, 636, 707, 707, 711, 711, 731, 731, 756, 756, 772, 772, 804, 804, 903, 903, 985, 985, 996, 996, 1058, 1058, 1072, 1072, 1087, 1087, 1098, 1098, 1114, 1114, 1129, 1129, 1158, 1158, 1175, 1175, 1197, 1197, 1217, 1217, 1220, 1220, 1253, 1253, 1269, 1269, 1333, 1333, 1357, 1357], "q = (1/2, 1/2, 1/2)": [45, 45, 48, 48, 74, 74, 98, 98, 104, 104, 122, 122, 126, 126, 148, 148, 161, 161, 172, 172, 178, 178, 186, 186, 196, 196, 196, 196, 213, 213, 216, 216, 225, 225, 231, 231, 232, 232, 235, 235, 245, 245, 264, 264, 266, 266, 285, 285, 288, 288, 293, 293, 304, 304, 322, 322, 324, 324, 330, 330, 338, 338, 344, 344, 348, 348, 349, 349, 370, 370, 388, 388, 398, 398, 412, 412, 445, 445, 458, 458, 459, 459, 480, 480, 498, 498, 499, 499, 532, 532, 533, 533, 536, 536, 549, 549, 558, 558, 561, 561, 578, 578, 602, 602, 617, 617, 634, 634, 708, 708, 717, 717, 726, 726, 757, 757, 769, 769, 809, 809, 904, 904, 974, 974, 992, 992, 1049, 1049, 1080, 1080, 1090, 1090, 1094, 1094, 1118, 1118, 1129, 1129, 1159, 1159, 1176, 1176, 1196, 1196, 1218, 1218, 1224, 1224, 1250, 1250, 1258, 1258, 1341, 1341, 1359, 1359], "q = (0, 1/2, 1/2)": [47, 47, 56, 56, 78, 78, 90, 90, 99, 99, 109, 109, 112, 112, 127, 127, 147, 147, 158, 158, 161, 161, 182, 182, 191, 191, 195, 195, 202, 202, 212, 212, 219, 219, 232, 232, 240, 240, 247, 247, 260, 260, 264, 264, 275, 275, 280, 280, 294, 294, 301, 301, 310, 310, 310, 310, 317, 317, 319, 319, 334, 334, 341, 341, 346, 346, 368, 368, 378, 378, 397, 397, 399, 399, 408, 408, 440, 440, 465, 465, 465, 465, 492, 492, 501, 501, 515, 515, 527, 527, 529, 529, 543, 543, 544, 544, 562, 562, 566, 566, 573, 573, 600, 600, 618, 618, 633, 633, 704, 704, 716, 716, 728, 728, 754, 754, 768, 768, 795, 795, 903, 903, 972, 972, 1029, 1029, 1041, 1041, 1073, 1073, 1086, 1086, 1102, 1102, 1112, 1112, 1123, 1123, 1160, 1160, 1183, 1183, 1207, 1207, 1228, 1228, 1252, 1252, 1261, 1261, 1263, 1263, 1317, 1317, 1328, 1328]}, "dispersion_cm-1": {"(ζ, 0, 0)": {"ζ = 0": [0, 0, 0, 57, 65, 75, 75, 84, 88, 94, 100, 101, 104, 108, 109, 129, 139, "…", 1276, 1297, 1330, 1334, 1338], "ζ = 1/4*": [45, 48, 51, 56, 68, 78, 85, 91, 94, 95, 98, 109, 112, 112, 134, "…", 1274, 1315, 1340, 1343, 1350], "ζ = 1/2": [32, 50, 55, 63, 69, 72, 79, 93, 102, 102, 113, 119, 120, 131, 135, "…", 1273, 1322, 1346, 1352, 1359]}, "(0, ζ, 0)": {"ζ = 0": [0, 0, 0, 57, 66, 75, 75, 84, 88, 94, 99, 101, 104, 108, 109, 129, 139, "…", 1276, 1307, 1311, 1337, 1338], "ζ = 1/4*": [18, 24, 32, 51, 60, 75, 78, 82, 87, 95, 95, 98, 104, 109, 114, "…", 1274, 1308, 1310, 1337, 1338], "ζ = 1/2": [36, 36, 45, 45, 61, 61, 80, 80, 89, 89, 97, 97, 106, 106, 120, 120, 141, 141, 151, 151, 158, 158, 183, 183, 194, 194, 208, 208, 210, 210, "…", 1260, 1260, 1263, 1263, 1269, 1269, 1309, 1309, 1338, 1338]}, "(0, 0, ζ)": {"ζ = 0": [0, 0, 0, 57, 65, 75, 75, 84, 88, 94, 99, 101, 104, 108, 109, 130, 139, "…", 1276, 1291, 1319, 1330, 1338], "ζ = 1/4*": [38, 38, 42, 59, 63, 64, 84, 85, 95, 96, 98, 99, 117, 122, 123, "…", 1264, 1303, 1323, 1327, 1333], "ζ = 1/2": [39, 39, 69, 69, 72, 72, 83, 83, 100, 100, 111, 111, 116, 116, 126, 126, 141, 141, 164, 164, 167, 167, 181, 181, 185, 185, 196, 196, 201, 201, "…", 1252, 1252, 1261, 1261, 1263, 1263, 1317, 1317, 1328, 1328]}}, "density_of_states": {"bin_width_cm-1": 100, "percent_of_modes": [6, 12, 15, 14, 8, 11, 4, 7, 1, 3, 6, 6, 6, 3]}, "mean_frequency_cm-1": 547, "mean_frequency_by_element_cm-1": {"Ga": 236, "P": 651, "O": 547}, "debye_temperature_of_the_mean_frequency_K": 1050, "widest_gap_cm-1": 94, "branch_groups": [{"branches": 76, "range_cm-1": [0, 422], "kinetic_energy_percent": {"O": 71, "P": 15, "Ga": 14}}, {"branches": 26, "range_cm-1": [431, 589], "kinetic_energy_percent": {"O": 71, "P": 26}}, {"branches": 2, "range_cm-1": [599, 602], "kinetic_energy_percent": {"O": 76, "P": 23}}, {"branches": 2, "range_cm-1": [614, 623], "kinetic_energy_percent": {"O": 75, "P": 23}}, {"branches": 2, "range_cm-1": [633, 636], "kinetic_energy_percent": {"O": 75, "P": 23}}, {"branches": 6, "range_cm-1": [698, 733], "kinetic_energy_percent": {"O": 53, "P": 46}}, {"branches": 2, "range_cm-1": [752, 757], "kinetic_energy_percent": {"P": 62, "O": 38}}, {"branches": 2, "range_cm-1": [767, 773], "kinetic_energy_percent": {"P": 61, "O": 39}}, {"branches": 2, "range_cm-1": [794, 809], "kinetic_energy_percent": {"P": 74, "O": 26}}, {"branches": 2, "range_cm-1": [903, 904], "kinetic_energy_percent": {"O": 85, "P": 14}}, {"branches": 16, "range_cm-1": [958, 1132], "kinetic_energy_percent": {"O": 81, "P": 19}}, {"branches": 14, "range_cm-1": [1151, 1276], "kinetic_energy_percent": {"O": 64, "P": 36}}, {"branches": 4, "range_cm-1": [1291, 1361], "kinetic_energy_percent": {"O": 58, "P": 42}}], "zero_point_energy_meV_per_atom": 101.8, "vibrational_free_energy_meV_per_atom": {"50 K": 102, "100 K": 100, "200 K": 94, "298 K": 82, "600 K": 14, "1000 K": -125}, "vibrational_entropy_J_per_K_mol_atoms": {"50 K": 1.0, "100 K": 3.5, "200 K": 9.4, "298 K": 14.7, "600 K": 27.5, "1000 K": 38.8}, "isochoric_heat_capacity_J_per_K_mol_atoms": {"50 K": 2.0, "100 K": 5.6, "200 K": 11.5, "298 K": 15.2, "600 K": 20.9, "1000 K": 23.2}, "isochoric_specific_heat_at_298_K_J_per_g_K": 0.646, "mean_on_site_force_constant_N_per_m": {"Ga": 295, "P": 1056, "O": 411}, "rms_displacement_along_one_axis_at_298_K_Å": {"Ga": 0.074, "P": 0.079, "O": 0.108}, "rms_displacement_along_one_axis_at_0_K_Å": {"Ga": 0.037, "P": 0.041, "O": 0.06}, "rms_displacement_by_axis_at_298_K_Å": {"Ga": {"a": 0.071, "b": 0.076, "c": 0.073}, "P": {"a": 0.082, "b": 0.078, "c": 0.076}, "O": {"a": 0.109, "b": 0.107, "c": 0.106}}}, "structure": {"cell": {"a": 6.204, "b": 15.243, "c": 8.303, "beta": 105.77}, "sites": [["Ga", "4e", 0.1179, 0.1377, 0.3779], ["P", "4e", 0.149, 0.0444, 0.7208], ["P", "4e", 0.2043, 0.1615, 0.0171], ["P", "4e", 0.413, 0.613, 0.207], ["O", "4e", 0.055, 0.0111, 0.34], ["O", "4e", 0.0635, 0.1535, 0.1356], ["O", "4e", 0.1609, 0.0748, 0.9057], ["O", "4e", 0.1745, 0.1221, 0.6188], ["O", "4e", 0.1801, 0.2385, 0.9052], ["O", "4e", 0.1967, 0.6599, 0.1425], ["O", "4e", 0.3702, 0.5142, 0.2545], ["O", "4e", 0.432, 0.1123, 0.4016], ["O", "4e", 0.4641, 0.1531, 0.1141]], "relaxed_in": "r²SCAN", "starting_structure": "a calculated one from the Materials Cloud three-dimensional crystals database, as copied in the data set Massive Atomic Diversity"}, "ground_state": {"method": "r²SCAN", "program": "dft", "energy_above_hull_meV_per_atom": 0, "magnetic_order": "none"}, "notes_on_the_results": {"notes": ["The zone's boundary is listed only where a wave doubles the cell. The softest mode there has 69% of its kinetic energy on O, 17% on P and 14% on Ga. O moves furthest."]}, "run_times": {"this_property": ["r²SCAN single point, 354 runs: from 11 s (52 atoms, 24 k-points) to 2.1 min (104 atoms, 12 k-points) on 16 vCPUs, summing to 5.0 h.", "r²SCAN DFPT permittivity and Born charges with their ground state (52 atoms, 12 k-points, further k-points of its own for the field's response): 74 s on 16 vCPUs (Intel Xeon).", "phonopy, phonon spectrum and thermal properties from given force constants (52 atoms): 17 s on 4 vCPUs (AMD EPYC).", "phonopy, phonon density of states from given force constants (52 atoms): 6 s on 4 vCPUs (AMD EPYC).", "phonopy, phonon dispersion from given force constants (52 atoms): 3 s on 4 vCPUs (AMD EPYC).", "Together these used 81 vCPU-hours."]}}